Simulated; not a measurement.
{"formula": "YbFeO3", "space_group": "Pnma", "property": "relaxed structure and ground state", "method": {"name": "r²SCAN+U (U = 2.5 eV on Fe)", "program": "dft", "spin_orbit_shift_from": {"band gap": "r²SCAN+U+SOC", "formation energy": "r²SCAN+U+SOC"}, "in_general": "The crystal is relaxed with density functional theory in a plane-wave PAW code, using r²SCAN+U, with spin. That is r²SCAN, a meta-GGA functional, with Dudarev's U of 1.4 eV on Ti, 1 eV on V, 1 eV on Cr, 1.7 eV on Mn, 2.5 eV on Fe, 2.3 eV on Co, 2.4 eV on Ni, 2.7 eV on Mo and 3 eV on W. DFT starts from a learned potential's guess (PET-MAD or PET-OMat) where that lies near the starting structure, and from the starting structure too where the guess goes far. A few collinear magnetic orders are tried wherever a moment survives, and the relaxation keeps the starting symmetry unless such an order, or an order of the orbitals, lowers it. All this is at 0 K, for perfectly ordered crystals, without zero-point energy, spin–orbit coupling or long-range dispersion forces. Each U acts on the metal's d orbitals, made orthogonal to its neighbours' orbitals. Shinagawa et al. fitted the values to oxides' enthalpies and cathodes' voltages (2026, arXiv:2611.35542), and we refitted V's and Fe's to measured enthalpies, since theirs act on other orbitals and are too strong on these. With a U the d electrons can settle in several states, so the DFT code searches for the lowest within the cell. Where its orbitals have less symmetry than the crystal, the atoms are free to follow. Bonding puts some charge into orbitals that are formally empty, most often under 0.4 of an electron for each orbital and spin, but up to about 0.75 in those that point at the anions around trivalent or tetravalent Mn or Ni. So a d shell's printed occupations add up to more than its ion's count, by about 0.3 for a divalent ion in an oxide, 1 for a trivalent one, 2 for a tetravalent one, and 2 to 4.5 where it is formally empty.", "caveats": ["r²SCAN binds trivalent Yb too weakly, by about 0.6 eV for each Yb atom beyond its usual error, and divalent YbCl₂ by 0.4, in our tests against measurement. It also puts Yb's filled 4f levels too high, which narrows the gap of a compound of divalent Yb or closes it.", "The reference energies of O₂, F₂, Cl₂ and each metal with a U, and most values of U, were fitted to measured formation enthalpies, which may have included this crystal's.", "Iron's U was chosen here to suit measured enthalpies, one measured voltage and the measured band gap of Fe₂O₃."]}, "notes": ["r²SCAN binds trivalent Yb too weakly, by about 0.6 eV for each Yb atom beyond its usual error, and divalent YbCl₂ by 0.4, in our tests against measurement. It also puts Yb's filled 4f levels too high, which narrows the gap of a compound of divalent Yb or closes it."], "structure": {"cell": {"a": 5.562, "b": 7.579, "c": 5.237}, "sites": [["Yb", "4c", 0.0703, 0.25, 0.4782], ["Fe", "4a", 0, 0, 0], ["O", "4c", 0.4537, 0.25, 0.6214], ["O", "8d", 0.1947, 0.5624, 0.6912]], "relaxed_in": "r²SCAN+U (U = 2.5 eV on Fe)", "starting_structure": "a measured one from the Crystallography Open Database", "before_relaxation": {"space_group": "Pnma", "cell": {"a": 5.557, "b": 7.57, "c": 5.233}, "sites": [["Yb", "4c", 0.0708, 0.25, 0.4806], ["Fe", "4a", 0, 0, 0], ["O", "4c", 0.4537, 0.25, 0.6169], ["O", "8d", 0.1923, 0.5599, 0.6886]]}}, "values": {"volume_Å3_per_atom": 11.04, "density_g_per_cm3": 8.33, "formation_energy_eV_per_atom": -2.633, "band_gap_eV": 0.5, "least_direct_gap_eV": 0.5, "formation_energy_with_spin_orbit_eV_per_atom": -2.657, "band_gap_with_spin_orbit_eV": 0.51, "magnetic_order": "ferrimagnetic", "net_spin_moment_μB_per_formula_unit": 1.0, "largest_atomic_spin_moment_μB": 3.94}, "measured": ["Measured at an unlisted temperature: a = 5.557 Å, b = 7.570 Å and c = 5.233 Å (Marezio et al., Acta Crystallographica B 26, 2008, 1970; COD 2107089). The relaxed volume is 0.3% larger. In the measured cell, the relaxed fractional coordinates put every atom within 0.03 Å of its measured place."], "notes_on_the_results": {"notes": ["Relaxed YbFeO₃: space group Pnma, 20 atoms in the primitive cell, 11.04 Å³ per atom, 8.33 g/cm³", "Neighbours: Yb has 8 O at 2.19 to 2.71 Å [1 more O at 3.21 Å]. Fe has 6 O (2 at 2.00, 2 at 2.01 and 2 at 2.03 Å) [FeO₆ octahedron]. O1 has 2 Fe at 2.01 Å and 2 Yb at 2.19 and 2.26 Å. O2 has 2 Fe at 2.00 and 2.03 Å (143° apart) and 3 Yb (1 at 2.23, 1 at 2.45 and 1 at 2.71 Å). The shortest Yb–Fe distance is 3.05 Å, Yb–Yb 3.67 Å and Fe–Fe 3.79 Å.", "Formation energy: −2.633 eV per atom, from fcc Yb (space group Fm-3m), Fe's fitted energy and O₂'s fitted energy.", "Magnetism: undecided, since the lowest states are too close to rank with confidence. One has opposed spins and no net moment, and the results here are for another, which is ferrimagnetic, with a net moment of 1.00 μB per formula unit (μ₀M = 0.211 T). Fe spins are opposed in all of the Fe–Fe pairs at 3.79 Å and in all at 3.82 Å. The pairs of Fe spins that O bridges at over 140° are Fe–O–Fe at 3.79 Å (140°) and 3.82 Å (143°), all opposed. The moments within atomic spheres, whose radii are about 0.4 of each atom's shortest bond and so grow with it, are Yb 0.93, Fe ±3.94, O2 0.02 μB.", "This is the lowest state found from 38 collinear starts. On the structure relaxed from parallel spins, rougher runs with fewer k-points give the states these energies in meV per Yb or Fe atom, by the share of pairs that are opposed: this order (all of Fe–Fe at 3.80 Å, all at 3.83 Å, none of Yb–Yb at 3.68 Å and none at 3.88 Å), −101; all of Fe–Fe at 3.80 Å, all at 3.83 Å, all of Yb–Yb at 3.68 Å and all at 3.88 Å, −101; all of Fe–Fe at 3.80 Å, all at 3.83 Å, all of Yb–Yb at 3.68 Å and none at 3.88 Å, −101; Fe opposed to Yb, −14.9; parallel, 0. With each relaxed and with the full k-points, this state lies 102 meV per Yb or Fe atom below parallel spins. The gap depends on the order: in r²SCAN+U and on the same k-points, the other state, with opposed spins and no net moment, has a gap that is 0.09 eV wider. The list leaves out further states, from −99 up. In the list, the states at −14.9 and 0 are metals.", "Occupations of the d shells' natural orbitals, out of 1 for each spin, with U = 2.5 eV on Fe: Fe, majority 1.00 × 3, 0.99 × 2 and minority 0.28, 0.27, 0.10, 0.09 × 2.", "Band gap (r²SCAN+U): 0.50 eV, direct, at the zone-boundary point k = (0, 0.5, 0.5). Both edges belong to the minority spin. The conduction bands are as low at the zone-boundary point k = (0, 0, 0.5), to within 0.01 eV. Here k is in the reciprocal axes of the conventional cell.", "Band gap in r²SCAN+U, with spin–orbit coupling: 0.51 eV, against 0.50 eV without it.", "Spin moments in μB with the coupling (and without it, on the same k-mesh), started from the ground state's own along c: Yb 0.85 (0.93), Fe 3.93 (3.93), net 0.92 (1.00) per formula unit. Orbital moments aren't counted.", "In r²SCAN+U the coupling lowers the formation energy by 0.024 eV per atom, to −2.657."]}, "run_times": {"this_calculation": ["r²SCAN+U single point, 10 runs (20 atoms): from 48 s (90 k-points, light settings) to 6.8 min (54 k-points, spin-polarised) on 4 vCPUs (Intel Xeon), summing to 41 min.", "r²SCAN+U single point, 37 runs (spin-polarised): from 42 s (20 atoms, 90 k-points, light settings) to 22 min (20 atoms, 200 k-points) on 16 vCPUs, summing to 2.6 h.", "r²SCAN+U search for the lowest filling of the orbitals, 2 runs (20 atoms, 18 k-points, spin-polarised, light settings): 5.7 to 8.3 min each on 4 vCPUs (Intel Xeon).", "r²SCAN+U relaxation, 5 runs (20 atoms, spin-polarised): from 85 s (200 k-points, 2 steps) to 7.5 min (90 k-points, 6 steps) on 16 vCPUs, summing to 26 min.", "r²SCAN+U single point with band energies, 3 runs (20 atoms, 200 k-points, spin-polarised): from 2.1 min (bands at 36 k-points) to 3.7 min (bands at 182 k-points) on 16 vCPUs, summing to 8.1 min.", "r²SCAN+U+SOC single point with band energies (20 atoms, 60 k-points, bands at 20 k-points): 16 min on 16 vCPUs (Intel Xeon).", "Together these used 58 vCPU-hours."]}}